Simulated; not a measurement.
{"formula": "TaMoZn4", "space_group": "F-43m", "property": "plasma frequency and Fermi velocity", "method": {"name": "r²SCAN", "program": "The DFT code and BoltzTraP2 26.3.1", "known_error": "In our tests on 28 metals, its plasma frequencies missed the measured ones by 13% in the median and were mostly too high, most of all in the magnets Fe and FeSn, at 1.7 and 2.6 times the measured."}, "notes": ["BoltzTraP2 interpolated the bands from 220 irreducible k-points. The sums over the Fermi surface are at 300 K, without spin–orbit coupling. The plasma frequency is Drude's, unscreened. All electrons are taken to have one mean free path λ, which isn't calculated. Correlations that make electrons heavier are left out."], "values": {"plasma_frequency_eV": 3.45, "rms_fermi_velocity_1e5_m_per_s": 3.96, "resistivity_times_mean_free_path_1e-16_ohm_m2": 18.1}, "structure": {"cell": {"a": 6.963}, "sites": [["Ta", "4a", 0, 0, 0], ["Mo", "4c", 0.25, 0.25, 0.25], ["Zn", "16e", 0.6246, 0.6246, 0.6246]], "relaxed_in": "r²SCAN", "starting_structure": "a calculated one from the Alexandria database"}, "ground_state": {"method": "r²SCAN", "program": "dft", "energy_above_hull_meV_per_atom": 0, "magnetic_order": "none"}, "notes_on_the_results": {"notes": ["On their own k-mesh, these sums have 0.41 states per eV and atom at the Fermi level."]}, "run_times": {"this_property": ["r²SCAN single point with band energies, 5 runs (6 atoms, 8×8×8 k-mesh): from 11 s (bands at 45 k-points) to 33 s (bands at 320 k-points) on 4 vCPUs (AMD EPYC), summing to 1.9 min.", "BoltzTraP2, band interpolation and Boltzmann transport, 3 runs (6 atoms, 2 bands): from 3 s (45 irreducible k-points) to 4 s (220 irreducible k-points) on 4 vCPUs (AMD EPYC), summing to 10 s.", "Together these used 8.1 vCPU-minutes."]}}